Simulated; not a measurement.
{"formula": "MgGa2GeN4", "space_group": "I-42m", "property": "band gap under pressure", "method": {"name": "r²SCAN, from cells of slightly less and more volume with the shape and atoms relaxed, at 0 K", "program": "dft", "known_error": "In our tests of r²SCAN on nine mostly stiff crystals without moments, the gap's dE/d ln V was on average 1.0 eV from the measured one and its dE/dP 7 meV per GPa, though a soft crystal's error per GPa can be many times that."}, "notes": ["The remaining notes are on the crystal's structure and ground state.", "The gap in r²SCAN is typically 20 to 30% too narrow, by our tests."], "structure": {"cell": {"a": 4.574, "c": 8.815}, "sites": [["Mg", "2a", 0, 0, 0], ["Ga", "4d", 0, 0.5, 0.25], ["Ge", "2b", 0, 0, 0.5], ["N", "8i", 0.2319, 0.2319, 0.3742]], "relaxed_in": "r²SCAN", "starting_structure": "a calculated one from the Alexandria database"}, "values": {"gap_slope_with_pressure_meV_per_GPa": 39.8, "gap_slope_with_log_volume_eV": -7.2, "least_direct_gap_slope_with_log_volume_eV": -7.2, "hydrostatic_bulk_modulus_GPa": 181}, "ground_state": {"method": "r²SCAN", "program": "dft", "energy_above_hull_meV_per_atom": 24, "band_gap_eV": 2.62, "magnetic_order": "none"}, "notes_on_the_results": {"notes": ["With 2% less and more volume (steps of 0.02 in ln V), and the shape and atoms relaxed, the pressure changes by +3.77 and −3.47 GPa, which is a bulk modulus of 181 GPa. Each 1% of volume changes a by 0.33% and c by 0.34%.", "The r²SCAN gap changes by +144 meV when squeezed and by −143 meV when stretched, so dE/d ln V is −7.20 eV and dE/dP is 39.8 meV per GPa.", "The gap stays direct, so the least direct gap has nearly the same slope."]}, "run_times": {"this_property": ["r²SCAN relaxation in a fixed cell, 5 runs (8 atoms, 432 k-points): from 11 s (1 step) to 17 s (3 steps) on 4 vCPUs (AMD EPYC), summing to 70 s.", "r²SCAN single point with band energies, 3 runs (8 atoms, 5×5×5 k-mesh, bands at 39 k-points): 6 to 7 s each on 4 vCPUs (AMD EPYC), summing to 19 s.", "Together these used 5.9 vCPU-minutes."]}}